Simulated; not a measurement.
{"material": "amorphous Si₀.₆Ti₀.₄O₂ on AlGaAs₂", "family": "amorphous insulators on silicon, germanium and other cubic channels", "design": {"channel": "AlGaAs2", "host": "Si", "guest": "Ti", "share": 0.4, "nitrogen": 0}, "what": "one periodic stack of amorphous Si₀.₆Ti₀.₄O₂ and AlGaAs₂(001), with two interfaces", "formula": "Al24Ga24Ti19As40O106Si28", "method": "A stack is periodic, with two abrupt interfaces on AlGaAs₂(001), and has no native oxide, interlayer, hydrogen or fixed charge. Both of the channel's faces end in Al and Ga. The insulator has just enough extra anions to take the electrons of the faces' cut bonds. The channel is an unstrained, ordered cell of eight atoms, and not a random alloy. The insulator was melted and quenched between the faces by the learned potential PET-MAD, with every mass set to 25 u, under restraints that keep the channel whole, its back bonds free of anions, the anions apart and the film unpolarised. Then r²SCAN relaxed it for up to about eight steps at one k-point, with the channel's inner planes held, and lined up the two sides by the potentials at their atoms. The insulator's edges are medians over 6 cells of the glass alone, which PET-MAD quenched and r²SCAN relaxed. They are from PBE0 with 1/ε∞ of exact exchange, in one snapshot of PET-MAD's zero-point and 300 K vibrations. The channel's edges are HSE06's at r²SCAN's lattice, with the valence edge raised as spin–orbit coupling raises r²SCAN's. The code is our DFT code, but for the channel's lattice and spin–orbit shift and the glass's ε∞, which are VASP's.", "check_against_measurements": {"summary": "This method failed its check, against internal photoemission from one group on 12 channels and photoemission from seven groups on silicon. Between channels, a change in the insulator's conduction edge over the channel's valence edge was 0.68 eV off (root mean square), where 0.5 was allowed and predicting no change gives 0.70. A change of insulator was 0.69 eV off for electrons, against 0.64, and 0.87 for holes, against 0.92. Without silica, both were about twice as far off as predicting no change. Against internal photoemission, the conduction edges of insulators other than silica lay 0.5 eV too low on silicon, on average, and 0.5 eV too high on germanium. Barriers for holes were 0.7 eV too high on average, and Al₂O₃'s and HfO₂'s on silicon 0.9 to 2.3 eV too high. Nine of the alloy channels weren't compared, SiGe among them. The channel's gap, which the barrier for electrons subtracts, is unchecked, as are the density, the permittivity and the bonds.", "properties": {}}, "caveats": ["The potential feels no long-range field, and it sets where the ions near the interface end up, and so the interface's dipole. Melting eight pairs again in r²SCAN moved their mean barriers by up to 0.7 eV, and the standard errors leave that out.", "A stack has a gap if r²SCAN gives it over 0.3 eV at its one k-point. The others are averaged in, and the mean is unsound if they are the majority.", "By our own rule, a cell is partly crystallised if its cations' strongest Bragg peak is over half a perfect crystal's. Glassy ones have 0.15 to 0.4 of it, and some lie between.", "The hybrid's gaps of these glasses can miss those of real films by about 2 eV either way. Silica's is 9.9 eV against a measured 8.9 (Afanas'ev and Stesmans, 2000)."], "this_stack": {"electron_barrier_ev": null, "hole_barrier_ev": null, "r2scan_gap_at_one_k_point_ev": 0.165}, "mean_of_all_stacks": {"electron_barrier_ev": null, "hole_barrier_ev": null, "percent_with_a_gap": 40.0}, "partly_crystallised": false, "strongest_bragg_peak_of_the_cations": 0.168, "mean_atom_of_the_channel_faces": {"bonds_to_insulator_anions": 1.938, "bonds_to_insulator_cations": 0.125, "bonds_along_the_face": 0.0, "share_with_under_four_bonds": 0.125}, "largest_force_left_ev_angstrom": 0.087, "quench_ps": 13.8, "structure_from_learned_potential": {"lattice_angstrom": [[11.347, 0.0, 0.0], [0.0, 11.347, 0.0], [0.0, 0.0, 34.268]], "sites_fractional": [["Al", 0.0041, 0.0394, 0.4289], ["Ga", 0.2201, 0.1985, 0.4122], ["Al", 0.9827, 0.4834, 0.4137], ["Ga", 0.2595, 0.7771, 0.4069], ["Al", 0.4774, 0.975, 0.4204], ["Ga", 0.7654, 0.2724, 0.4152], ["Al", 0.5061, 0.5186, 0.4102], ["Ga", 0.7067, 0.7198, 0.4154], ["As", 0.1185, 0.3629, 0.3722], ["As", 0.3802, 0.1168, 0.3742], ["As", 0.1096, 0.8879, 0.3723], ["As", 0.3695, 0.6305, 0.3698], ["As", 0.6251, 0.3777, 0.3724], ["As", 0.8759, 0.1253, 0.3759], ["As", 0.6143, 0.8726, 0.3747], ["As", 0.872, 0.6273, 0.3755], ["Al", 0.9936, 0.2447, 0.3306], ["Ga", 0.2468, 0.9956, 0.3316], ["Al", 0.9999, 0.7503, 0.3325], ["Ga", 0.2458, 0.4959, 0.3318], ["Al", 0.5009, 0.2503, 0.3322], ["Ga", 0.7479, 0.9981, 0.3344], ["Al", 0.4988, 0.752, 0.3303], ["Ga", 0.7517, 0.5009, 0.3319], ["As", 0.1246, 0.125, 0.2897], ["As", 0.3754, 0.375, 0.2897], ["As", 0.1246, 0.625, 0.2897], ["As", 0.3754, 0.875, 0.2897], ["As", 0.6246, 0.125, 0.2897], ["As", 0.8754, 0.375, 0.2897], ["As", 0.6246, 0.625, 0.2897], ["As", 0.8754, 0.875, 0.2897], ["Al", 0.0, 0.0, 0.2484], ["Ga", 0.25, 0.25, 0.2484], ["Al", 0.0, 0.5, 0.2484], ["Ga", 0.25, 0.75, 0.2484], ["Al", 0.5, 0.0, 0.2484], ["Ga", 0.75, 0.25, 0.2484], ["Al", 0.5, 0.5, 0.2484], ["Ga", 0.75, 0.75, 0.2484], ["As", 0.1246, 0.375, 0.207], ["As", 0.3754, 0.125, 0.207], ["As", 0.1246, 0.875, 0.207], ["As", 0.3754, 0.625, 0.207], ["As", 0.6246, 0.375, 0.207], ["As", 0.8754, 0.125, 0.207], ["As", 0.6246, 0.875, 0.207], ["As", 0.8754, 0.625, 0.207], ["Al", 0.0, 0.25, 0.1656], ["Ga", 0.25, 0.0, 0.1656], ["Al", 0.0, 0.75, 0.1656], ["Ga", 0.25, 0.5, 0.1656], ["Al", 0.5, 0.25, 0.1656], ["Ga", 0.75, 0.0, 0.1656], ["Al", 0.5, 0.75, 0.1656], ["Ga", 0.75, 0.5, 0.1656], ["As", 0.1246, 0.125, 0.1242], ["As", 0.3754, 0.375, 0.1242], ["As", 0.1246, 0.625, 0.1242], ["As", 0.3754, 0.875, 0.1242], ["As", 0.6246, 0.125, 0.1242], ["As", 0.8754, 0.375, 0.1242], ["As", 0.6246, 0.625, 0.1242], ["As", 0.8754, 0.875, 0.1242], ["Al", 0.9988, 0.0038, 0.0805], ["Ga", 0.2518, 0.2445, 0.0813], ["Al", 0.0022, 0.4998, 0.0836], ["Ga", 0.2442, 0.7541, 0.0828], ["Al", 0.4959, 0.0067, 0.082], ["Ga", 0.7444, 0.2565, 0.0799], ["Al", 0.5052, 0.5009, 0.0816], ["Ga", 0.7482, 0.75, 0.0837], ["As", 0.1174, 0.3675, 0.0414], ["As", 0.382, 0.1318, 0.0372], ["As", 0.1316, 0.8836, 0.0389], ["As", 0.3746, 0.6323, 0.0435], ["As", 0.6326, 0.3914, 0.0367], ["As", 0.8707, 0.1309, 0.0387], ["As", 0.6162, 0.8719, 0.043], ["As", 0.8804, 0.6302, 0.0457], ["Al", 0.9783, 0.2695, 0.9937], ["Ga", 0.2805, 0.9831, 0.9954], ["Al", 0.9847, 0.7677, 0.0041], ["Ga", 0.2834, 0.4649, 0.0132], ["Al", 0.4901, 0.2841, 0.9954], ["Ga", 0.75, 0.985, 0.0037], ["Al", 0.4746, 0.772, 0.9994], ["Ga", 0.7952, 0.4985, 0.9963], ["O", 0.1926, 0.2855, 0.4599], ["Si", 0.9581, 0.2063, 0.7145], ["O", 0.1161, 0.1632, 0.8029], ["Si", 0.5473, 0.2058, 0.9113], ["Si", 0.2218, 0.0721, 0.7976], ["Si", 0.3612, 0.7074, 0.5958], ["O", 0.4385, 0.8973, 0.8722], ["O", 0.9607, 0.7048, 0.4774], ["O", 0.6115, 0.7807, 0.8984], ["O", 0.3982, 0.6965, 0.9075], ["O", 0.9089, 0.5426, 0.8185], ["O", 0.8474, 0.6583, 0.7521], ["O", 0.8772, 0.8733, 0.5194], ["O", 0.2828, 0.7758, 0.6916], ["O", 0.3314, 0.9915, 0.5094], ["Ti", 0.4458, 0.1621, 0.7438], ["O", 0.0125, 0.4857, 0.7565], ["O", 0.3932, 0.446, 0.4352], ["Ti", 0.3375, 0.3588, 0.4721], ["O", 0.5128, 0.8382, 0.7005], ["O", 0.8284, 0.2103, 0.5992], ["O", 0.3948, 0.7965, 0.5603], ["O", 0.1637, 0.0497, 0.4402], ["Si", 0.9963, 0.9118, 0.5414], ["Ti", 0.5897, 0.9462, 0.8964], ["O", 0.3376, 0.6962, 0.8346], ["Si", 0.1069, 0.4379, 0.7258], ["O", 0.8042, 0.7206, 0.8463], ["O", 0.6234, 0.0321, 0.6623], ["O", 0.3888, 0.5715, 0.5866], ["O", 0.684, 0.2357, 0.4595], ["O", 0.7832, 0.4376, 0.7654], ["O", 0.8828, 0.3757, 0.9813], ["O", 0.2354, 0.8676, 0.8811], ["O", 0.4775, 0.0263, 0.591], ["Ti", 0.6284, 0.9459, 0.709], ["Ti", 0.2263, 0.9337, 0.4742], ["O", 0.2587, 0.3219, 0.5791], ["Ti", 0.3543, 0.4372, 0.5594], ["O", 0.6598, 0.3633, 0.6647], ["O", 0.0352, 0.7327, 0.8357], ["O", 0.4306, 0.7546, 0.6341], ["O", 0.0268, 0.6176, 0.6126], ["O", 0.139, 0.7104, 0.756], ["Si", 0.0919, 0.0854, 0.932], ["O", 0.1731, 0.9376, 0.7937], ["O", 0.4651, 0.4875, 0.8433], ["Si", 0.3488, 0.7813, 0.8731], ["O", 0.2212, 0.72, 0.6039], ["O", 0.0795, 0.1853, 0.6094], ["O", 0.8641, 0.7945, 0.9171], ["O", 0.5611, 0.0475, 0.744], ["O", 0.7116, 0.3493, 0.5512], ["O", 0.547, 0.0445, 0.4585], ["O", 0.883, 0.2469, 0.8588], ["O", 0.4693, 0.0834, 0.9044], ["O", 0.0574, 0.1923, 0.9597], ["O", 0.0017, 0.0695, 0.7158], ["O", 0.8966, 0.3696, 0.436], ["O", 0.246, 0.9812, 0.5935], ["Si", 0.2586, 0.0308, 0.6375], ["Ti", 0.5154, 0.1112, 0.6346], ["O", 0.0336, 0.8312, 0.695], ["Si", 0.5653, 0.3346, 0.6987], ["O", 0.8888, 0.2178, 0.6722], ["Si", 0.4, 0.8318, 0.6723], ["O", 0.4748, 0.4409, 0.7105], ["O", 0.5577, 0.6836, 0.8201], ["O", 0.1351, 0.1187, 0.8877], ["Si", 0.5555, 0.4401, 0.8763], ["Si", 0.9275, 0.6471, 0.8496], ["O", 0.2993, 0.4638, 0.5118], ["O", 0.4183, 0.3063, 0.767], ["O", 0.1118, 0.3594, 0.8542], ["Ti", 0.8122, 0.3393, 0.6477], ["O", 0.0719, 0.5043, 0.4567], ["Si", 0.876, 0.8243, 0.4747], ["Si", 0.7506, 0.2987, 0.7662], ["O", 0.6671, 0.1815, 0.885], ["O", 0.7344, 0.9765, 0.9441], ["O", 0.7125, 0.2443, 0.8076], ["O", 0.7081, 0.8278, 0.7842], ["O", 0.3909, 0.8804, 0.9792], ["O", 0.4889, 0.3262, 0.895], ["Si", 0.5359, 0.6745, 0.9209], ["O", 0.3524, 0.8924, 0.435], ["O", 0.9772, 0.9976, 0.9287], ["Ti", 0.1405, 0.7154, 0.7053], ["Si", 0.193, 0.2684, 0.6165], ["O", 0.404, 0.5518, 0.7752], ["O", 0.2888, 0.1733, 0.6365], ["O", 0.0277, 0.8183, 0.5758], ["Ti", 0.3027, 0.0167, 0.8859], ["Ti", 0.9449, 0.1, 0.6101], ["O", 0.9397, 0.9161, 0.4466], ["O", 0.5657, 0.2168, 0.9575], ["Si", 0.9038, 0.6614, 0.9329], ["O", 0.6378, 0.2852, 0.7365], ["O", 0.3762, 0.9741, 0.6593], ["Ti", 0.0998, 0.642, 0.4846], ["O", 0.6034, 0.6107, 0.431], ["Si", 0.8171, 0.8001, 0.7552], ["O", 0.0642, 0.3044, 0.714], ["Si", 0.5717, 0.1703, 0.478], ["Ti", 0.3693, 0.9539, 0.5596], ["Ti", 0.0515, 0.2311, 0.8502], ["O", 0.5808, 0.2231, 0.6033], ["O", 0.3778, 0.3797, 0.9837], ["O", 0.3056, 0.0723, 0.8372], ["O", 0.4803, 0.2167, 0.6889], ["O", 0.4877, 0.3604, 0.5505], ["Ti", 0.0172, 0.3095, 0.4714], ["O", 0.5503, 0.6882, 0.9665], ["O", 0.2449, 0.4342, 0.7369], ["Si", 0.0982, 0.697, 0.5808], ["O", 0.7487, 0.7879, 0.4611], ["Si", 0.0234, 0.969, 0.6826], ["O", 0.9466, 0.5977, 0.8928], ["O", 0.577, 0.5463, 0.9066], ["O", 0.4474, 0.2458, 0.4758], ["O", 0.9673, 0.3284, 0.5218], ["Si", 0.5935, 0.268, 0.5578], ["O", 0.3114, 0.0934, 0.7596], ["O", 0.9628, 0.0332, 0.5638], ["O", 0.795, 0.5965, 0.9535], ["O", 0.9032, 0.4183, 0.6037], ["O", 0.118, 0.6336, 0.5389], ["O", 0.8914, 0.4519, 0.6735], ["O", 0.7702, 0.868, 0.7158], ["Si", 0.8671, 0.9153, 0.9407], ["O", 0.6855, 0.3971, 0.8621], ["O", 0.9812, 0.1662, 0.4602], ["O", 0.0126, 0.6864, 0.9626], ["O", 0.1518, 0.0015, 0.6651], ["Si", 0.7441, 0.2662, 0.8543], ["O", 0.1971, 0.7543, 0.4608], ["O", 0.8636, 0.2276, 0.7487], ["Si", 0.8866, 0.5333, 0.7724], ["Ti", 0.6712, 0.7889, 0.8341], ["O", 0.5932, 0.1627, 0.5261], ["O", 0.9375, 0.8604, 0.7716], ["Ti", 0.0755, 0.814, 0.7925], ["O", 0.8834, 0.8816, 0.9879], ["O", 0.2188, 0.0253, 0.9454], ["Si", 0.3843, 0.4352, 0.7487], ["O", 0.1018, 0.5483, 0.6912], ["O", 0.9308, 0.986, 0.647], ["O", 0.1409, 0.3821, 0.6392], ["Ti", 0.0203, 0.4894, 0.6424], ["Si", 0.4395, 0.6046, 0.8179], ["O", 0.6667, 0.9504, 0.8537], ["Ti", 0.8633, 0.3267, 0.562], ["O", 0.1068, 0.921, 0.5115]]}, "structure_after_r2scan": {"lattice_angstrom": [[11.347, 0.0, 0.0], [0.0, 11.347, 0.0], [0.0, 0.0, 34.268]], "sites_fractional": [["Al", 0.0078, 0.0284, 0.4256], ["Ga", 0.2184, 0.1991, 0.41], ["Al", 0.9875, 0.4813, 0.4139], ["Ga", 0.2624, 0.7773, 0.4067], ["Al", 0.4804, 0.9761, 0.4201], ["Ga", 0.7679, 0.2711, 0.4153], ["Al", 0.5056, 0.5159, 0.4088], ["Ga", 0.7043, 0.7153, 0.4162], ["As", 0.1199, 0.3626, 0.3715], ["As", 0.3815, 0.1175, 0.3744], ["As", 0.1124, 0.8864, 0.3719], ["As", 0.3691, 0.6311, 0.3696], ["As", 0.6282, 0.3762, 0.3725], ["As", 0.8756, 0.1244, 0.3758], ["As", 0.6167, 0.8711, 0.3754], ["As", 0.8721, 0.6256, 0.3767], ["Al", 0.9926, 0.2443, 0.3304], ["Ga", 0.2479, 0.9969, 0.3309], ["Al", 0.9985, 0.7489, 0.3324], ["Ga", 0.2468, 0.4966, 0.331], ["Al", 0.502, 0.2509, 0.332], ["Ga", 0.7476, 0.9974, 0.3338], ["Al", 0.4999, 0.7531, 0.3302], ["Ga", 0.7529, 0.5012, 0.3316], ["As", 0.1246, 0.125, 0.2897], ["As", 0.3754, 0.375, 0.2897], ["As", 0.1246, 0.625, 0.2897], ["As", 0.3754, 0.875, 0.2897], ["As", 0.6246, 0.125, 0.2897], ["As", 0.8754, 0.375, 0.2897], ["As", 0.6246, 0.625, 0.2897], ["As", 0.8754, 0.875, 0.2897], ["Al", 0.0, 0.0, 0.2484], ["Ga", 0.25, 0.25, 0.2484], ["Al", 0.0, 0.5, 0.2484], ["Ga", 0.25, 0.75, 0.2484], ["Al", 0.5, 0.0, 0.2484], ["Ga", 0.75, 0.25, 0.2484], ["Al", 0.5, 0.5, 0.2484], ["Ga", 0.75, 0.75, 0.2484], ["As", 0.1246, 0.375, 0.207], ["As", 0.3754, 0.125, 0.207], ["As", 0.1246, 0.875, 0.207], ["As", 0.3754, 0.625, 0.207], ["As", 0.6246, 0.375, 0.207], ["As", 0.8754, 0.125, 0.207], ["As", 0.6246, 0.875, 0.207], ["As", 0.8754, 0.625, 0.207], ["Al", 0.0, 0.25, 0.1656], ["Ga", 0.25, 0.0, 0.1656], ["Al", 0.0, 0.75, 0.1656], ["Ga", 0.25, 0.5, 0.1656], ["Al", 0.5, 0.25, 0.1656], ["Ga", 0.75, 0.0, 0.1656], ["Al", 0.5, 0.75, 0.1656], ["Ga", 0.75, 0.5, 0.1656], ["As", 0.1246, 0.125, 0.1242], ["As", 0.3754, 0.375, 0.1242], ["As", 0.1246, 0.625, 0.1242], ["As", 0.3754, 0.875, 0.1242], ["As", 0.6246, 0.125, 0.1242], ["As", 0.8754, 0.375, 0.1242], ["As", 0.6246, 0.625, 0.1242], ["As", 0.8754, 0.875, 0.1242], ["Al", 0.0056, 0.999, 0.0819], ["Ga", 0.2543, 0.243, 0.0812], ["Al", 0.0039, 0.4987, 0.0835], ["Ga", 0.2466, 0.7515, 0.0826], ["Al", 0.4964, 0.005, 0.082], ["Ga", 0.7447, 0.2562, 0.0815], ["Al", 0.5068, 0.4992, 0.081], ["Ga", 0.7501, 0.7458, 0.0847], ["As", 0.1222, 0.3679, 0.0413], ["As", 0.3832, 0.1284, 0.0358], ["As", 0.1334, 0.8808, 0.0376], ["As", 0.3761, 0.6307, 0.0421], ["As", 0.6355, 0.3864, 0.0364], ["As", 0.8813, 0.1334, 0.0423], ["As", 0.6146, 0.8648, 0.0437], ["As", 0.8782, 0.626, 0.0454], ["Al", 0.9883, 0.2651, 0.9952], ["Ga", 0.2836, 0.9786, 0.9938], ["Al", 0.9852, 0.7621, 0.0048], ["Ga", 0.2885, 0.4613, 0.0115], ["Al", 0.4956, 0.2775, 0.9948], ["Ga", 0.7704, 0.975, 0.017], ["Al", 0.4764, 0.7676, 0.9974], ["Ga", 0.798, 0.489, 0.996], ["O", 0.1917, 0.281, 0.4595], ["Si", 0.9702, 0.2003, 0.715], ["O", 0.1384, 0.1647, 0.804], ["Si", 0.5622, 0.1877, 0.9118], ["Si", 0.2355, 0.0643, 0.8031], ["Si", 0.3637, 0.7106, 0.5935], ["O", 0.4477, 0.874, 0.8757], ["O", 0.9601, 0.7049, 0.4793], ["O", 0.6218, 0.7522, 0.8962], ["O", 0.4056, 0.671, 0.9077], ["O", 0.9239, 0.5284, 0.8194], ["O", 0.8617, 0.6458, 0.7527], ["O", 0.877, 0.8792, 0.5181], ["O", 0.2909, 0.774, 0.6906], ["O", 0.3355, 0.9967, 0.509], ["Ti", 0.4595, 0.1464, 0.7451], ["O", 0.026, 0.4756, 0.757], ["O", 0.3906, 0.4364, 0.4312], ["Ti", 0.3387, 0.3552, 0.47], ["O", 0.5208, 0.8302, 0.6989], ["O", 0.8402, 0.2068, 0.6001], ["O", 0.3983, 0.7972, 0.5574], ["O", 0.1665, 0.0448, 0.4398], ["Si", 0.9985, 0.9092, 0.54], ["Ti", 0.609, 0.9225, 0.8976], ["O", 0.3494, 0.683, 0.834], ["Si", 0.119, 0.4318, 0.7253], ["O", 0.8213, 0.707, 0.8466], ["O", 0.6394, 0.0176, 0.6617], ["O", 0.3893, 0.5736, 0.5856], ["O", 0.6876, 0.2371, 0.4602], ["O", 0.7961, 0.4265, 0.7664], ["O", 0.8879, 0.3661, 0.982], ["O", 0.2452, 0.8452, 0.8834], ["O", 0.488, 0.0202, 0.5914], ["Ti", 0.6413, 0.9324, 0.708], ["Ti", 0.2308, 0.9335, 0.4734], ["O", 0.2634, 0.3231, 0.5773], ["Ti", 0.3645, 0.4367, 0.5588], ["O", 0.671, 0.3544, 0.6644], ["O", 0.0505, 0.7185, 0.8354], ["O", 0.4349, 0.7578, 0.6316], ["O", 0.0361, 0.6163, 0.6132], ["O", 0.1517, 0.7088, 0.7556], ["Si", 0.0908, 0.0822, 0.9311], ["O", 0.1782, 0.9334, 0.7973], ["O", 0.4607, 0.4707, 0.8456], ["Si", 0.3569, 0.7588, 0.8746], ["O", 0.2244, 0.7273, 0.602], ["O", 0.0865, 0.1861, 0.6081], ["O", 0.878, 0.7823, 0.9176], ["O", 0.5783, 0.036, 0.7429], ["O", 0.7238, 0.3425, 0.5515], ["O", 0.5493, 0.0459, 0.4585], ["O", 0.8889, 0.2542, 0.8551], ["O", 0.4928, 0.0594, 0.9057], ["O", 0.0683, 0.1768, 0.9646], ["O", 0.0154, 0.064, 0.7156], ["O", 0.903, 0.3654, 0.4365], ["O", 0.2569, 0.9822, 0.5923], ["Si", 0.2691, 0.0312, 0.6363], ["Ti", 0.5322, 0.1005, 0.6344], ["O", 0.0446, 0.8278, 0.6948], ["Si", 0.577, 0.3223, 0.6983], ["O", 0.8991, 0.2135, 0.6732], ["Si", 0.4075, 0.8304, 0.6708], ["O", 0.4872, 0.4296, 0.7097], ["O", 0.5718, 0.6561, 0.8209], ["O", 0.1093, 0.1294, 0.8878], ["Si", 0.5541, 0.4205, 0.8772], ["Si", 0.9436, 0.6325, 0.8506], ["O", 0.3181, 0.4613, 0.5103], ["O", 0.429, 0.2933, 0.765], ["O", 0.1187, 0.3656, 0.8549], ["Ti", 0.8245, 0.3343, 0.6482], ["O", 0.0785, 0.5099, 0.4559], ["Si", 0.8741, 0.8227, 0.4742], ["Si", 0.762, 0.288, 0.7664], ["O", 0.6823, 0.1735, 0.8848], ["O", 0.7346, 0.9569, 0.9334], ["O", 0.7164, 0.2317, 0.8066], ["O", 0.7141, 0.8074, 0.7843], ["O", 0.3932, 0.8756, 0.9758], ["O", 0.4935, 0.3004, 0.8934], ["Si", 0.5443, 0.653, 0.9213], ["O", 0.3565, 0.8913, 0.4354], ["O", 0.9796, 0.9889, 0.931], ["Ti", 0.1502, 0.7114, 0.7051], ["Si", 0.2009, 0.2682, 0.615], ["O", 0.4168, 0.5366, 0.7753], ["O", 0.2959, 0.1741, 0.6356], ["O", 0.0246, 0.8131, 0.5741], ["Ti", 0.3246, 0.9882, 0.8909], ["Ti", 0.9554, 0.0953, 0.6096], ["O", 0.9376, 0.9098, 0.4447], ["O", 0.5753, 0.208, 0.9577], ["Si", 0.9146, 0.6497, 0.9337], ["O", 0.6522, 0.2746, 0.7357], ["O", 0.3851, 0.9741, 0.6594], ["Ti", 0.1013, 0.6444, 0.4842], ["O", 0.6005, 0.6063, 0.4318], ["Si", 0.8257, 0.7862, 0.7564], ["O", 0.0763, 0.298, 0.7137], ["Si", 0.5755, 0.1709, 0.4783], ["Ti", 0.3785, 0.9552, 0.5577], ["Ti", 0.0573, 0.2378, 0.8489], ["O", 0.5999, 0.2124, 0.604], ["O", 0.3848, 0.3751, 0.9829], ["O", 0.3115, 0.0579, 0.8441], ["O", 0.494, 0.2034, 0.6888], ["O", 0.5003, 0.3596, 0.5562], ["Ti", 0.0191, 0.2958, 0.4701], ["O", 0.5571, 0.6809, 0.9664], ["O", 0.2579, 0.4265, 0.7349], ["Si", 0.1019, 0.696, 0.5798], ["O", 0.7459, 0.7836, 0.4622], ["Si", 0.0345, 0.965, 0.6817], ["O", 0.9633, 0.5859, 0.894], ["O", 0.5779, 0.5196, 0.9101], ["O", 0.4518, 0.2478, 0.4771], ["O", 0.9762, 0.3159, 0.5223], ["Si", 0.6045, 0.2637, 0.5589], ["O", 0.3332, 0.0764, 0.7659], ["O", 0.9709, 0.0316, 0.5631], ["O", 0.8029, 0.5842, 0.9522], ["O", 0.9164, 0.4137, 0.6046], ["O", 0.1239, 0.6291, 0.5388], ["O", 0.902, 0.4475, 0.6742], ["O", 0.7805, 0.8522, 0.7162], ["Si", 0.8678, 0.9052, 0.9398], ["O", 0.6834, 0.388, 0.8597], ["O", 0.9817, 0.1544, 0.459], ["O", 0.0192, 0.6765, 0.9647], ["O", 0.1611, 0.9986, 0.6631], ["Si", 0.7493, 0.2608, 0.8531], ["O", 0.1978, 0.7559, 0.4602], ["O", 0.8777, 0.2185, 0.75], ["Si", 0.9001, 0.5215, 0.7735], ["Ti", 0.6824, 0.7655, 0.8352], ["O", 0.5965, 0.1612, 0.5265], ["O", 0.945, 0.8498, 0.7729], ["Ti", 0.0844, 0.8073, 0.7937], ["O", 0.8766, 0.8744, 0.9878], ["O", 0.2249, 0.0208, 0.9403], ["Si", 0.3965, 0.4237, 0.7476], ["O", 0.1115, 0.5441, 0.6919], ["O", 0.9392, 0.9825, 0.6471], ["O", 0.1515, 0.3809, 0.6392], ["Ti", 0.0293, 0.486, 0.6421], ["Si", 0.4484, 0.5866, 0.8188], ["O", 0.6735, 0.9255, 0.8522], ["Ti", 0.8756, 0.3218, 0.5622], ["O", 0.111, 0.9176, 0.5112]]}, "definitions": "The barrier for holes is the channel's valence edge less the insulator's, and that for electrons is the insulator's conduction edge less the channel's. By our own rule, the glass's valence edge passes over one filled level for every 20 anions, which in oxides usually puts it 0.2 to 0.7 eV under the highest, and with nitrogen can put it further. Its conduction edge passes over up to as many empty levels that are spread over fewer than ten atoms.", "notes_on_the_results": {"why_null": "Most of this design's stacks have no gap, so charge can cross their interfaces and pin the line-up. The mean barriers are left null, as are those of each stack with no gap."}, "run_times": ["r²SCAN and HSE06 on the channel's crystal in our DFT code (8 atoms): 41 s on 16 vCPUs (AMD EPYC).", "melt, quench and vibrations of the glass with PET-MAD, 6 runs (111 atoms): 844 to 1,694 s each on 4 vCPUs (AMD EPYC, Intel Xeon).", "r²SCAN relaxation of the glass in our DFT code, 6 runs (111 atoms): 128 to 650 s each on 16 vCPUs (AMD EPYC).", "levels of the glass in our DFT code, once with HSE06 and twice with dielectric-dependent PBE0, 6 runs (111 atoms): 292 to 588 s each on 16 vCPUs (AMD EPYC, Intel Xeon).", "melt and quench of the insulator on the channel with PET-MAD, 10 runs (241 atoms): 1,156 to 1,489 s each on 16 vCPUs (AMD EPYC).", "r²SCAN relaxation of the stack in our DFT code, 10 runs (241 atoms): 225 to 850 s each on 16 vCPUs (Intel Xeon)."]}